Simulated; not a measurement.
{"formula": "CaV0.75Zr0.25O3", "space_group": "Pnma", "property": "random alloy", "of": {"alloy": "CaV1-xZrxO3", "x": 0.25}, "method": {"name": "r²SCAN+U (U = 1 eV on V) on a special quasirandom cell of 80 atoms, at 0 K and without the entropy of mixing; the gap is HSE06's without spin–orbit coupling, from that cell's highest filled level to its lowest empty one", "program": "The DFT code, and icet 4.0 for the arrangement", "known_error": "In our tests on seven magnetic oxides of Ti or V, HSE06's gap was 0.9 to 2.2 eV wider than the measured one."}, "notes": ["The gap is that of one small arrangement, whose outermost levels may lie on a few atoms, so it can differ in a larger cell.", "In our tests two codes' mixing energies differed by up to 1.3 meV per atom, which here would be 0.03 eV in the interaction parameter.", "HSE06 can hold up the moments of an open d shell, and open a false gap in a compound that is really a metal, or make a real gap far too wide.", "r²SCAN+U can choose the wrong magnetic order for an end member, or give one to a crystal that really has none.", "The cell holds only 4 Zr atoms, so it is a rough stand-in for a random alloy.", "The distances are means over each shared site's 6 nearest atoms."], "caution": "Some of these results are doubtful; see the notes after them.", "structure": {"cell": {"a": 5.442, "b": 7.739, "c": 5.383}, "sites": [["Ca", "4c", 0.0413, 0.25, 0.4934], [{"V": 0.75, "Zr": 0.25}, "4a", 0, 0, 0], ["O", "4c", 0.477, 0.25, 0.5788], ["O", "8d", 0.2134, 0.5406, 0.6991]], "relaxed_in": "r²SCAN+U", "starting_structure": "one between the relaxed CaVO3 and CaZrO3, both begun in the structure of CaVO3, which is a calculated one from the Materials Project"}, "values": {"band_gap_eV": 1.96, "mixing_energy_meV_per_atom": 20.1, "interaction_parameter_eV_per_shared_site": 0.536, "formation_energy_eV_per_atom": -3.108, "net_spin_moment_μB_per_atom": 0.0, "mean_sizes_of_spin_moments_in_atomic_spheres_μB": {"V": 0.76}, "density_g_per_cm3": 4.37, "volume_Å3_per_atom": 11.33, "volume_above_vegards_law_percent": 0.5, "mean_nearest_neighbour_distances_Å": {"V–O": 1.95, "Zr–O": 2.07}}, "ground_state": {"method": "r²SCAN+U", "program": "dft", "energy_above_hull_meV_per_atom": 22}, "notes_on_the_results": {"notes": ["The cell's spins were started in the antiferromagnetic order that was found for CaVO3, with its ions' orbitals filled as in the end members. No other start was tried, so a lower state may exist, and a real alloy's spins may be disordered. The mixing energy is taken from each end member's own lowest state, which for CaZrO3 has no moments.", "A U can give moments to a compound with one d electron that really has none, as it does the metal SrVO₃, and VO₂, whose ions really pair. An end member here has similarly small moments, so the alloy's values may share that doubt.", "The structure is the supercell's average, in CaVO3's symmetry, and the atoms lie up to 0.27 Å from its sites. A learned potential took the relaxation's first steps, and DFT finished it.", "The formation energy is relative to fcc Ca, V's fitted energy, ω-Zr (not its usual form) and O₂'s fitted energy."]}, "run_times": {"this_property": ["r²SCAN+U single point, 5 runs (20 atoms): from 13 s (150 k-points, light settings) to 21 s (36 k-points, spin-polarised) on 4 vCPUs (AMD EPYC), summing to 77 s.", "r²SCAN+U single point, 22 runs (spin-polarised): from 10 s (20 atoms, 192 k-points, light settings) to 60 s (40 atoms, 96 k-points, light settings) on 16 vCPUs, summing to 9.4 min.", "r²SCAN+U search for the lowest filling of the orbitals, 2 runs (20 atoms, 18 k-points, spin-polarised, light settings): 15 s to 5.1 min each on 4 vCPUs (AMD EPYC).", "r²SCAN+U relaxation, 2 runs (20 atoms, spin-polarised): 18 s (96 k-points, 10 steps) and 42 s (200 k-points, 8 steps) on 16 vCPUs (AMD EPYC).", "r²SCAN+U single point with band energies, 3 runs (20 atoms, 200 k-points, spin-polarised): from 16 s (bands at 10 k-points) to 32 s (bands at 181 k-points) on 16 vCPUs (AMD EPYC), summing to 73 s.", "The learned potential PET-MAD, first guess at the structure, which DFT may not use (20 atoms): 12 s on 4 vCPUs (AMD EPYC).", "r²SCAN single point, 3 runs (20 atoms): from 14 s (36 k-points, spin-polarised) to 17 s (150 k-points) on 4 vCPUs (AMD EPYC), summing to 46 s.", "r²SCAN relaxation, 2 runs (20 atoms): 14 s (36 k-points, 4 steps) and 16 s (24 k-points, 6 steps) on 4 vCPUs (AMD EPYC).", "r²SCAN single point with band energies, 2 runs (20 atoms, 150 k-points): 9 s (bands at 15 k-points) and 12 s (bands at 72 k-points) on 16 vCPUs (AMD EPYC).", "The learned potential PET-OMat, relaxations of the shaken end members, with the choice of their supercell (80 atoms): 44 s on 4 vCPUs (AMD EPYC).", "icet and the learned potential PET-OMat, search for a special quasirandom structure, and its relaxation to start DFT from (80 atoms): 51 s on 4 vCPUs (AMD EPYC).", "r²SCAN+U relaxation, unconverged (80 atoms, 3×3×3 k-mesh, spin-polarised, 6 steps): 12 min on 16 vCPUs (AMD EPYC).", "r²SCAN+U relaxation (80 atoms, 3×3×3 k-mesh, spin-polarised, 7 steps): 7.4 min on 16 vCPUs (AMD EPYC).", "r²SCAN+U single point (80 atoms, 48 k-points, spin-polarised): 32 min on 16 vCPUs (AMD EPYC).", "r²SCAN+U single point with band energies, 2 runs (80 atoms, 48 k-points, spin-polarised): 38 min (bands at 36 k-points) and 47 min (bands at 120 k-points) on 16 vCPUs (AMD EPYC).", "HSE06 single point with band energies (80 atoms, 8 k-points, bands at 2 k-points, spin-polarised): 5.0 min on 32 vCPUs (AMD EPYC).", "Together these used 43 vCPU-hours.", "Its runs, timed or not, include those on its pure end members."]}}